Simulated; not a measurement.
{"formula": "Cs6HBr2Cl3", "space_group": "C2/m", "property": "effective masses", "method": {"name": "r²SCAN+rVV10 without spin–orbit coupling or phonons, as the bare bands' conductivity masses, averaged over each edge's carriers at 300 K", "program": "The DFT code and BoltzTraP2 26.3.1", "known_error": "We have no test on bands as narrow as its holes', whose masses depend strongly on the functional, and whose real carriers often hop as small polarons, while in our tests the electrons' masses of 12 semiconductors were 8% off HSE06's."}, "notes": ["A carrier's mass is the harmonic mean over directions.", "The distance to the next band is the least at one k-point, among the states within 0.1 eV of the edge.", "A density-of-states mass gives the effective density of states at 300 K, and can lie under the conductivity mass where a band isn't parabolic.", "Values are capped at 50 mₑ. A heavier mass is only rough, and the interpolation's noise can make it far too light.", "Coordinates of k are in the reciprocal axes of the conventional cell.", "The remaining notes are on the crystal's structure and ground state.", "The gap in r²SCAN+rVV10 is typically 20 to 30% too narrow, by our tests."], "structure": {"cell": {"a": 21.428, "b": 4.926, "c": 9.868, "beta": 103.26}, "sites": [["Cs", "4i", 0.1604, 0, 0.0722], ["Cs", "4i", 0.1642, 0, 0.5929], ["Cs", "4i", 0.4955, 0, 0.2362], ["H", "2a", 0, 0, 0], ["Br", "4i", 0.3351, 0, 0.6671], ["Cl", "2c", 0, 0, 0.5], ["Cl", "4i", 0.3297, 0, 0.162]], "relaxed_in": "r²SCAN+rVV10", "starting_structure": "a calculated one from the Alexandria database"}, "values": {"electron_mass_mₑ": 0.82, "electron_masses_by_direction_mₑ": {"along b": 0.56, "at 16° from a": 0.94, "at 16° from the normal to the ab plane": 1.2}, "electron_density_of_states_mass_mₑ": 1.0, "effective_density_of_conduction_states_at_300_K_per_cm3": 2.5e+19, "conduction_bottom_at": "Γ", "distance_to_the_next_conduction_band_eV": 0.02, "hole_mass_mₑ": 16, "hole_masses_by_direction_mₑ": {"along b": 5.6, "at 5° from c": "over 50", "at 5° from the normal to the bc plane": "over 50"}, "hole_density_of_states_mass_mₑ": 10, "effective_density_of_valence_states_at_300_K_per_cm3": 7.9e+20, "valence_top_at": "zone-boundary point k = (0.5, 0.5, −0.5)", "distance_to_the_next_valence_band_eV": 1.87}, "ground_state": {"method": "r²SCAN+rVV10", "program": "dft", "energy_above_hull_meV_per_atom": 49, "magnetic_order": "none"}, "notes_on_the_results": {"notes": ["Holes, whose edge lies at the zone-boundary point k = (0.5, 0.5, −0.5): 5.57 mₑ along b, 91 at 5° from c and 360 at 5° from the normal to the bc plane, with a harmonic mean of 15.5. Their density-of-states mass, with all bands and valleys, is 9.98 mₑ. At the edge's own wavevector, the next band lies 1.98 eV lower. Among the states within 0.1 eV of the edge, that vertical distance falls to about 1.87 eV."]}, "run_times": {"this_property": ["r²SCAN+rVV10 single point with band energies, 6 runs (12 atoms, 25 k-points): from 11 s (bands at 38 k-points) to 29 s (bands at 261 k-points) on 16 vCPUs (Intel Xeon), summing to 2.2 min.", "r²SCAN+rVV10 single point with band energies (12 atoms, 25 k-points, bands at 1 k-point): 9 s on 4 vCPUs (Intel Xeon).", "BoltzTraP2, band interpolation and Boltzmann transport (12 atoms, 4 bands, 548 irreducible k-points): 16 s on 4 vCPUs (AMD EPYC).", "Together these used 38 vCPU-minutes."]}}